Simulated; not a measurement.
{"formula": "Y2CoCdC", "space_group": "P4/mmm", "property": "plasma frequency and Fermi velocity", "method": {"name": "r²SCAN", "program": "The DFT code and BoltzTraP2 26.3.1", "known_error": "In our tests on 28 metals, its plasma frequencies missed the measured ones by 13% in the median and were mostly too high, most of all in the magnets Fe and FeSn, at 1.7 and 2.6 times the measured."}, "notes": ["BoltzTraP2 interpolated the bands from 275 irreducible k-points. The sums over the Fermi surface are at 300 K, without spin–orbit coupling. The plasma frequency is Drude's, unscreened. All electrons are taken to have one mean free path λ, which isn't calculated. Correlations that make electrons heavier are left out.", "These are the figures of the magnetic order that is given, and can change much with that order.", "The remaining notes are on the crystal's structure and ground state.", "r²SCAN puts the magnetic metals Cr, Fe and Co too low in energy beside many of their compounds, so one that has been made can seem unstable, most of all where that element is among its competing phases.", "r²SCAN can give a metal moments that are too large, or that the real one lacks, and can choose the wrong order."], "structure": {"cell": {"a": 5.078, "c": 3.683}, "sites": [["Y", "2e", 0, 0.5, 0.5], ["Co", "1a", 0, 0, 0], ["Cd", "1c", 0.5, 0.5, 0], ["C", "1b", 0, 0, 0.5]], "relaxed_in": "r²SCAN", "starting_structure": "a calculated one from the Open Quantum Materials Database"}, "values": {"plasma_frequency_eV": 2.96, "rms_fermi_velocity_1e5_m_per_s": 3.59, "resistivity_times_mean_free_path_1e-16_ohm_m2": 21.5, "lowest_plasma_frequency_eV": 2.73, "highest_plasma_frequency_eV": 3.06, "resistivity_times_mean_free_path_along_best_axis_1e-16_ohm_m2": 20.5, "resistivity_times_mean_free_path_along_worst_axis_1e-16_ohm_m2": 23.7}, "ground_state": {"method": "r²SCAN", "program": "dft", "energy_above_hull_meV_per_atom": 27, "magnetic_order": "antiferromagnetic"}, "notes_on_the_results": {"notes": ["The plasma frequency is 3.06 eV in the ab plane and 2.73 along c, with a root mean square of 2.96. On their own k-mesh, these sums have 0.49 states per eV and atom at the Fermi level.", "The resistivity times λ is 20.5 × 10⁻¹⁶ Ω m² in the ab plane and 23.7 along c, with a harmonic mean of 21.5."]}, "run_times": {"this_property": ["r²SCAN single point with band energies, 5 runs (10 atoms, 512 k-points, spin-polarised): from 8 s (bands at 50 k-points) to 44 s (bands at 320 k-points) on 16 vCPUs, summing to 2.6 min.", "BoltzTraP2, band interpolation and Boltzmann transport, 3 runs (10 atoms): from 4 s (14 bands, 275 irreducible k-points) to 5 s (16 bands, 120 irreducible k-points) on 4 vCPUs (AMD EPYC), summing to 14 s.", "Together these used 43 vCPU-minutes."]}}